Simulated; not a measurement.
{"formula": "K2CaMgH6", "space_group": "Fm-3m", "property": "spin–orbit splittings at the band edges", "method": {"name": "r²SCAN with spin–orbit coupling", "program": "dft", "known_error": "In our tests on 11 semiconductors with no atom heavier than tellurium, r²SCAN's split-off energies were typically 5% under the measured ones (in Carrier and Wei, arXiv:cond-mat/0403409), while its gaps are usually too narrow, and its spin splittings have had only one test against measurement (Sakano et al., arXiv:1205.3005)."}, "notes": ["The bands, and so the gap, were made self-consistent with spin–orbit coupling, with no atom moved.", "The crystal has an inversion, which with time reversal keeps every level twofold, so no band's spins are split.", "The remaining notes are on the crystal's structure and ground state.", "The gap in r²SCAN is typically 20 to 30% too narrow, by our tests."], "values": {"r²SCAN_gap_without_the_coupling_eV": 3.74, "r²SCAN_gap_with_the_coupling_eV": 3.74, "valence_top_at": "W", "conduction_bottom_at": "X", "valence_spin_splitting_meV": 0, "valence_spin_splitting_coefficient_α_eV_Å": 0, "conduction_spin_splitting_meV": 0, "conduction_spin_splitting_coefficient_α_eV_Å": 0}, "structure": {"cell": {"a": 8.423}, "sites": [["K", "8c", 0.25, 0.25, 0.25], ["Ca", "4a", 0, 0, 0], ["Mg", "4b", 0.5, 0.5, 0.5], ["H", "24e", 0.2645, 0, 0]], "relaxed_in": "r²SCAN", "starting_structure": "a calculated one from the Open Quantum Materials Database"}, "ground_state": {"method": "r²SCAN", "program": "dft", "energy_above_hull_meV_per_atom": 32, "magnetic_order": "none"}, "notes_on_the_results": {"notes": ["Without the coupling, neither edge is a threefold level that lies clear of the other bands, so no split-off energy is given."]}, "run_times": {"this_property": ["r²SCAN+SOC single point with band energies (10 atoms, 4×4×4 k-mesh, with a search for the band edges over many further k-points): 5 s on 16 vCPUs (Intel Xeon)."]}}